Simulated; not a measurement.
{"formula": "Y3BiO6", "space_group": "R-3", "property": "phonon spectrum", "method": {"name": "harmonic phonons by finite displacements in r²SCAN", "program": "Our DFT code for the forces and phonopy 4.13 for the interpolation, with our own scripts for the force constants and sums", "known_error": "In our tests of r²SCAN, 11 of 136 crystals with a measured structure had an imaginary mode, and in 7 crystals whose lowest mode was at 20i to 73i cm⁻¹, VASP's lay within 9 cm⁻¹ of it."}, "notes": ["The force constants are from frozen waves at 4 distinct wavevectors, on a superlattice that is at least 13 Å across.", "The LO–TO splitting is from Born charges and ε∞ found by perturbation theory in our DFT code with r²SCAN.", "The optical frequencies at Γ are without the shift of the longitudinal modes.", "The zone's boundary is listed only where a wave doubles the cell.", "The dispersion's lines are in the reciprocal axes of the conventional cell, and run from Γ up to the wave that doubles the primitive cell. A point with * is interpolated, which is least sure for the lowest branches, and can make a real mode imaginary. At ζ = 0 the longitudinal modes have their shift for that direction.", "A negative frequency is an imaginary one.", "Wavevectors q are in the reciprocal axes of the conventional cell.", "The vibrations are calculated without spin–orbit coupling, which can shift them with such heavy atoms.", "The remaining notes are on the crystal's structure and ground state.", "With spin–orbit coupling a gap in r²SCAN is usually too narrow, so it needn't be nearer the real one than the gap without."], "caution": "Some of these results are doubtful; see the notes after them.", "structure": {"cell": {"a": 9.685, "c": 11.482}, "sites": [["Y", "18f", 0.0384, 0.2647, 0.2102], ["Bi", "3a", 0, 0, 0], ["Bi", "3b", 0, 0, 0.5], ["O", "18f", 0.023, 0.2253, 0.4017], ["O", "18f", 0.028, 0.1892, 0.8623]], "relaxed_in": "r²SCAN", "starting_structure": "a calculated one from the Alexandria database"}, "values": {"has_imaginary_modes": null, "highest_frequency_cm-1": 599, "optical_frequencies_at_gamma_cm-1": [39, 39, 69, 94, 94, 119, 133, 136, 136, 148, 160, 162, 162, 175, 175, 177, 190, 190, 221, 221, 228, 246, 246, 247, 247, 255, 273, 273, 277, 290, 295, 322, 322, 325, 325, 337, 340, 340, 349, 349, 350, 357, 378, 378, 410, 425, 437, 437, 469, 469, 470, 532, 536, 536, 552, 552, 576], "highest_longitudinal_frequency_at_gamma_cm-1": 595, "frequencies_at_zone_boundary_cm-1": {"q = (0, 1/2, 1)": [-9, 70, 74, 80, 91, 93, 108, 116, 126, 127, 131, 134, 141, 145, 157, 175, 177, 179, 190, 192, 198, 200, 204, 209, 225, 228, 245, 255, 256, 266, 275, 282, 288, 295, 304, 310, 320, 326, 327, 335, 359, 362, 376, 390, 395, 404, 412, 418, 426, 431, 432, 443, 501, 520, 528, 538, 547, 558, 584, 593], "q = (1/2, 0, 1/2)": [47, 51, 63, 68, 95, 97, 104, 104, 127, 132, 139, 140, 151, 158, 163, 165, 165, 171, 178, 188, 203, 205, 225, 231, 232, 235, 243, 255, 262, 264, 273, 277, 287, 289, 304, 309, 318, 324, 327, 347, 354, 356, 364, 368, 388, 407, 414, 424, 430, 440, 442, 455, 484, 520, 530, 537, 546, 560, 583, 586], "q = (0, 0, 3/2)": [64, 64, 73, 84, 84, 87, 115, 115, 119, 119, 133, 143, 162, 162, 173, 173, 197, 198, 198, 203, 205, 205, 205, 224, 231, 232, 232, 232, 236, 236, 271, 278, 278, 279, 279, 307, 308, 308, 330, 330, 364, 388, 395, 399, 399, 408, 408, 426, 426, 428, 433, 433, 495, 497, 548, 548, 549, 549, 581, 599]}, "dispersion_cm-1": {"(ζ, 0, 0)": {"ζ = 0": [0, 0, 0, 39, 48, 69, 94, 95, 119, 133, 136, 148, 148, 160, 161, 161, 175, 176, 177, 190, 190, 221, 221, 229, 246, 246, 247, 255, 273, 273, 277, 290, 290, 295, 322, 322, 325, 334, 337, 340, 340, 349, 350, 357, 378, 379, 410, 425, 437, 437, 469, 469, 470, 517, 532, 536, 552, 552, 576, 587], "ζ = 3/4*": [63, 68, 71, 77, 81, 94, 101, 113, 119, 126, 135, 139, 151, 159, 162, 169, 173, 180, 192, 193, 202, 206, 215, 222, 233, 238, 243, 249, 251, 262, 269, 275, 286, 289, 302, 307, 313, 317, 327, 337, 361, 369, 373, 383, 393, 406, 407, 423, 428, 434, 438, 443, 490, 514, 532, 544, 548, 559, 581, 592], "ζ = 3/2": [-9, 70, 74, 80, 91, 93, 108, 116, 126, 127, 131, 134, 141, 145, 157, 175, 177, 179, 190, 192, 198, 200, 204, 209, 225, 228, 245, 255, 256, 266, 275, 282, 288, 295, 304, 310, 320, 326, 327, 335, 359, 362, 376, 390, 395, 404, 412, 418, 426, 431, 432, 443, 501, 520, 528, 538, 547, 558, 584, 593]}, "(ζ, ζ, 0)": {"ζ = 0": [0, 0, 0, 39, 48, 69, 94, 95, 119, 133, 136, 148, 148, 160, 161, 161, 175, 176, 177, 190, 190, 221, 221, 229, 246, 246, 247, 255, 273, 273, 277, 290, 290, 295, 322, 322, 325, 334, 337, 340, 340, 349, 350, 357, 378, 379, 410, 425, 437, 437, 469, 469, 470, 517, 532, 536, 552, 552, 576, 587], "ζ = 1/3*": [35, 60, 71, 79, 81, 94, 107, 115, 121, 130, 134, 137, 141, 151, 160, 161, 171, 187, 192, 197, 200, 206, 209, 221, 226, 236, 238, 248, 258, 270, 272, 278, 287, 299, 302, 309, 319, 325, 330, 338, 354, 363, 369, 375, 394, 406, 411, 415, 428, 437, 444, 447, 502, 511, 524, 538, 549, 559, 584, 591], "ζ = 1/2": [-9, 70, 74, 80, 91, 93, 108, 116, 126, 127, 131, 134, 141, 145, 157, 175, 177, 179, 190, 192, 198, 200, 204, 209, 225, 228, 245, 255, 256, 266, 275, 282, 288, 295, 304, 310, 320, 326, 327, 335, 359, 362, 376, 390, 395, 404, 412, 418, 426, 431, 432, 443, 501, 520, 528, 538, 547, 558, 584, 593]}, "(0, 0, ζ)": {"ζ = 0": [0, 0, 0, 39, 39, 69, 94, 94, 119, 136, 136, 142, 148, 161, 161, 168, 175, 175, 177, 190, 190, 221, 221, 229, 246, 246, 247, 247, 260, 273, 273, 277, 292, 311, 322, 322, 325, 325, 337, 340, 340, 349, 349, 357, 379, 379, 410, 415, 437, 437, 461, 469, 469, 532, 536, 536, 552, 552, 576, 595], "ζ = 3/4*": [54, 54, 72, 77, 77, 90, 106, 106, 121, 131, 131, 140, 146, 146, 159, 167, 167, 183, 193, 193, 202, 212, 212, 228, 244, 244, 249, 251, 251, 252, 287, 287, 287, 293, 293, 309, 314, 314, 340, 340, 351, 366, 369, 369, 393, 393, 408, 417, 433, 433, 449, 449, 478, 523, 539, 539, 554, 554, 579, 587], "ζ = 3/2": [64, 64, 73, 84, 84, 87, 115, 115, 119, 119, 133, 143, 162, 162, 173, 173, 197, 198, 198, 203, 205, 205, 205, 224, 231, 232, 232, 232, 236, 236, 271, 278, 278, 279, 279, 307, 308, 308, 330, 330, 364, 388, 395, 399, 399, 408, 408, 426, 426, 428, 433, 433, 495, 497, 548, 548, 549, 549, 581, 599]}}, "density_of_states": {"bin_width_cm-1": 40, "percent_of_modes": [1, 7, 7, 10, 10, 9, 9, 9, 7, 7, 9, 3, 3, 7, 3], "percent_imaginary": "<0.1"}, "mean_frequency_cm-1": null, "zero_point_energy_meV_per_atom": null, "vibrational_entropy_J_per_K_mol_atoms": null, "isochoric_heat_capacity_J_per_K_mol_atoms": null}, "ground_state": {"method": "r²SCAN", "program": "our DFT code", "energy_above_hull_meV_per_atom": 90, "magnetic_order": "none"}, "notes_on_the_results": {"notes": ["It isn't settled whether any mode is imaginary. The lowest calculated mode is 9i cm⁻¹ at q = (0, 1/2, 1). That mode's stiffness is within the calculation's noise of zero. It has 44% of its kinetic energy on Bi, 44% on O and 12% on Y. O moves furthest.", "The sums over the modes don't count as values, since they need every mode to be real, which is in doubt. With every imaginary mode taken as a real one of the same size, the sums over the zone give a mean frequency of 285 cm⁻¹, a zero-point energy of 53.0 meV per atom, and at 298 K an entropy of 23.5 and a heat capacity of 20.9 J/(K·mol of atoms). The lowest gap in the spectrum runs from 561 to 576 cm⁻¹.", "The remaining notes are on the crystal's structure and ground state.", "Without spin–orbit coupling, a wide gap in r²SCAN of an oxide of Bi is typically within about 10% of the measured edge of absorption."]}, "run_times": {"this_property": ["Our DFT code, r²SCAN single point (20 atoms, 4×4×4 k-mesh): 18 s on 4 vCPUs (AMD EPYC).", "Our DFT code, r²SCAN single point, 95 runs: from 10 s (20 atoms, 4×4×4 k-mesh) to 44 s (40 atoms, 32 k-points) on 16 vCPUs (AMD EPYC), summing to 41 min.", "Our DFT code, r²SCAN DFPT permittivity and Born charges with their ground state (20 atoms, 32 k-points, further k-points of its own for the field's response): 13 s on 16 vCPUs (AMD EPYC).", "phonopy, phonon spectrum and thermal properties from given force constants (20 atoms): 8 s on 4 vCPUs (Intel Xeon).", "phonopy, phonon density of states from given force constants (20 atoms): 2 s on 4 vCPUs (Intel Xeon).", "phonopy, phonon dispersion from given force constants (20 atoms): 1 s on 4 vCPUs (Intel Xeon).", "Together these used 11 vCPU-hours."]}}